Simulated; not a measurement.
{"step": "SiBrI* → SiI* + Br*", "face": "Mo₃Si(110)", "about": "Part of a network of reactions for the thermal atomic layer deposition of Mo3Si on itself. The slab was cut from the crystal at rev-vdW-DF2's lattice (a = 4.891 Å), and is 6.7 Å thick, with its lowest 44% of atoms held and Si outermost. In rev-vdW-DF2 it had the lowest surface energy of 15 endings of 5 low-index faces that aren't polar, each in its smallest cell, at chemical potentials midway between those of the film's equilibria with its two neighbouring solids. In rev-vdW-DF2's tests of this slab with Cl, CO and an adatom, a finer k-mesh than the energies' moved an energy of adsorption by up to 0.008 eV (0.5%), a wider cell (where the site was the same) by 0.005 eV (0.3%), and more held layers by 0.05 eV (3.1%), where the percentages are of those energies' mean size.", "method": "Plane-wave PAW DFT in our DFT code. rev-vdW-DF2 made the structures and vibrations, from starts that learned potentials proposed, and r²SCAN+rVV10, optB88-vdW and RPBE are single points on those structures. optB88-vdW is close kin to rev-vdW-DF2, so their agreement shows little, and RPBE has no dispersion, so it binds large fragments too weakly. A star marks what is adsorbed. Each fragment is alone in its cell on a clean face, where a film that grows is crowded and rough. Energies are electronic, with no zero-point energy unless they say so. The slab is Mo48Si24, with its lowest 32 atoms held, in a cell of 1.35 nm² by 22.5 Å, with a dipole correction. Its k-mesh is 2×2 shifted for structures and 3×3 shifted for energies, which are extrapolated from a Gaussian smearing of 0.2 eV. Each energy had a search for lower electronic states. rev-vdW-DF2's also tested for a magnet, and the other methods have spin only where it found one. Wavenumbers are with the slab held still, so by the reduced mass the stretch of a bond to one of its atoms is too low, by up to about half where that atom is much the lighter. Reactants and products are each at their lowest found, and apart, from runs that aren't among those timed here. Atoms count as bonded within 1.22 times the sum of their covalent radii plus 0.1 Å, and hollows of different stacking aren't told apart.", "search": "The learned potential PET-MAD began 18 scans and 40 guesses with the bonds half made, and refined the lowest, which it also tried at 24 other places. Another learned potential climbed from 32 copies of the lowest tops. DFT tried 4 of the lowest paths, and a lower one may exist. Moves between sites and conformers are taken to be faster than the step. One calculator jumped between all these structures, which is the likely cause of any warning on its trajectory's energy.", "known_errors": ["Against 15 barriers of small molecules on Ru, Rh, Ir and NiAl, derived from measurements (three are those of functionals that match molecular beams, one of them RPBE), the mean absolute error was 0.41 eV (46% of the mean size) in rev-vdW-DF2, 0.50 (55%) in r²SCAN+rVV10, 0.35 (39%) in optB88-vdW and 0.16 (18%) in RPBE. On average rev-vdW-DF2 put the 7 from the gas 0.56 eV (77%) too low, the 5 splittings on the surface 0.29 eV (31%) too low and the 3 recombinations 0.28 eV (22%) too high. In rev-vdW-DF2, 29 differences between them of over 0.2 eV (0.87 on average) were 58% off, and 86% had the right sign. So rev-vdW-DF2 missed our pass mark (0.2 eV and 25%, with differences under 50% off and 85% right in sign). RPBE met it. Trends between faces are barely tested. No measured case had a halogen, a precursor or a large ligand, or was on Mo or a silicide.", "A random 162 steps were searched again on PET-MAD alone, about three times as hard and from another seed. In rev-vdW-DF2 its top was over 0.1 eV lower (about 14% of a typical barrier) in 24, and that much higher in 11. Only 10 of the lower ones were converged saddles that lead to the products, and those were at most 0.5 eV lower.", "As a test of the program alone, VASP made r²SCAN+rVV10 single points on the same structures for 1099 steps of smaller fragments without spin. Its barriers differed from our DFT code's by a mean 0.004 eV (0.6% of their mean size), and by at most 0.03."], "outcome": "The top is a saddle that was converged on DFT's forces, with a negative curvature along its mode. DFT relaxations from its two sides gave the structures before and after it. Those could stop at 0.05 eV/Å, so either may be a shelf and no true minimum.", "top_above_the_reactants_eV": {"rev-vdW-DF2": 0.34, "r²SCAN+rVV10": 0.4, "optB88-vdW": 0.34, "RPBE": 0.35, "range": "0.06 eV, 17% of their mean size (0.06 eV without RPBE)"}, "reaction_energy_eV": {"rev-vdW-DF2": 0.0, "r²SCAN+rVV10": -0.05, "optB88-vdW": 0.03, "RPBE": -0.08, "range": "0.11 eV, of values near zero (0.08 eV without RPBE)", "signs": "too near zero to tell"}, "rates": {"about": "By transition-state theory, at kT/h over the highest in free energy of the top and the two sides, with no tunnelling, diffusion or count of equivalent paths. Where two fragments meet, a constant is per site, and is to be multiplied by both coverages. The adsorbate's atoms vibrate harmonically on a rigid slab, with imaginary modes and those under 50 cm⁻¹ raised to that, which understates the entropy of what is loosely bound.", "°C": [200, 300, 400], "forward": {"rev-vdW-DF2_zero_point_change_to_the_top_eV": -0.01, "rev-vdW-DF2_prefactor_over_the_top_at_300_°C_per_s": "4.9e+12", "log10_rate_constant_per_s": {"rev-vdW-DF2": [9.1, 9.8, 10.2], "r²SCAN+rVV10": [8.5, 9.3, 9.8], "optB88-vdW": [9.2, 9.9, 10.3], "RPBE": [9.1, 9.7, 10.2], "range": [0.7, 0.6, 0.5], "range_without_RPBE": [0.7, 0.6, 0.5]}}, "backward": {"rev-vdW-DF2_zero_point_change_to_the_top_eV": -0.01, "rev-vdW-DF2_prefactor_over_the_top_at_300_°C_per_s": "4.8e+12", "log10_rate_constant_per_s": {"rev-vdW-DF2": [9.1, 9.8, 10.2], "r²SCAN+rVV10": [8.0, 8.8, 9.4], "optB88-vdW": [9.5, 10.1, 10.5], "RPBE": [8.2, 9.0, 9.5], "range": [1.5, 1.3, 1.1], "range_without_RPBE": [1.5, 1.3, 1.1]}}}, "in_rev-vdW-DF2": {"apart": {"SiBrI*": "Si to 1 Mo and 1 Si; I to 1 Mo", "Br*": "Br to 1 Mo and 1 Si", "SiI*": "Si to 2 Mo and 2 Si"}, "along_the_path": {"before": {"eV_against_the_top_on_the_structures_mesh": -0.23, "parting_Br1–Si2_Å": 2.41, "bonded": "Br to 1 Mo; Si to 1 Mo and 1 Si"}, "top": {"eV_against_the_top_on_the_structures_mesh": 0.0, "parting_Br1–Si2_Å": 2.95, "bonded": "Br to 1 Mo; Si to 2 Mo and 2 Si"}, "after": {"eV_against_the_top_on_the_structures_mesh": -0.39, "parting_Br1–Si2_Å": 4.95, "bonded": "Br to 1 Mo and 1 Si; Si to 2 Mo and 2 Si"}}, "at_the_top": {"bonds_to_the_slab_Å": {"Br1–Mo(s)": [2.68], "Si2–Si(s)": [2.39, 2.93], "Si2–Mo(s)": [2.42, 2.98]}, "own_bonds_Å": {"Si2–I3": 2.46}, "bader_charge_e": -0.48, "bader_charges_e": {"Br1": -0.49, "Si2": 0.42, "I3": -0.41}, "work_function_eV": {"clean": 4.7, "with_it": 4.93}, "d_band_centre_of_the_bonded_atoms_when_clean_eV": -0.28, "largest_move_of_a_slab_atom_Å": 0.16, "wavenumbers_cm-1": "132i 20 28 50 60 106 140 223 446", "structure_Å": "Br1 0.00 0.00 2.19; Si2 -1.51 2.45 1.51; I3 -2.44 3.00 3.71; Mo(s) 0.35 -0.11 -0.46; Mo(s) -3.59 2.74 -0.60; Mo(s) -0.38 3.02 -0.56; Si(s) -2.09 0.71 -0.03; Si(s) -2.08 4.90 0.02"}}, "run_times": ["a search for a fragment's poses with the learned potential PET-MAD (75 atoms): 332 s on 16 vCPUs (AMD EPYC).", "a search for a step's saddles with the learned potential PET-MAD (75 atoms): 1,359 s on 16 vCPUs (Intel Xeon).", "rev-vdW-DF2 search for a saddle and its ends in our DFT code, with the learned potential PET-MAD choosing the steps, 2 runs (75 atoms): 610 to 2,450 s each on 16 vCPUs (Intel Xeon).", "rev-vdW-DF2 relaxation of a slab in our DFT code (72 atoms): 31 s on 16 vCPUs (AMD EPYC).", "rev-vdW-DF2 single point on a slab in our DFT code, with a search for lower electronic states, 3 runs (72 to 75 atoms): 19 to 848 s each on 16 vCPUs (AMD EPYC, Intel Xeon).", "r²SCAN+rVV10 single point on a slab in our DFT code, with a search for lower electronic states, 2 runs (72 to 75 atoms): 95 to 125 s each on 16 vCPUs (AMD EPYC).", "optB88-vdW single point on a slab in our DFT code, with a search for lower electronic states, 2 runs (72 to 75 atoms): 30 to 40 s each on 16 vCPUs (AMD EPYC).", "RPBE single point on a slab in our DFT code, with a search for lower electronic states, 2 runs (72 to 75 atoms): 39 to 155 s each on 16 vCPUs (AMD EPYC, Intel Xeon).", "searches for saddles and their ends with a learned potential, and not DFT (75 atoms): 9 s on one shared H100.", "rev-vdW-DF2 force constants of an adsorbate by finite differences in our DFT code (75 atoms): 325 s on 16 vCPUs (Intel Xeon)."]}